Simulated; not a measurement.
{"formula": "PdSO3", "space_group": "P2_1/m", "property": "relaxed structure and formation energy", "method": {"name": "r²SCAN+rVV10", "program": "dft", "known_error": "On layered crystals in our tests, it missed measured formation enthalpies by 0.08 eV per atom and volumes by 1.9% on average. Its competing phases and elements may have used one too. Put on one zero, their energies agreed within 0.13 meV per atom in nine of ten, but about one magnetic run in fifty ended in another state."}, "notes": ["The hull is built from a list of measured and predicted phases of these elements, in the same method. Most of those were relaxed by a learned potential and then loosely by DFT, which in a few left the potential's cell as it was.", "In our tests the cohesive energies of 22 transition metals missed by 0.4 eV per atom on average, and a compound carries its elements' errors in proportion.", "A label such as O1 counts that element's sites, in the structure's order."], "caution": "Some of these results are doubtful; see the notes after them.", "values": {"formation_energy_eV_per_atom": -0.982, "energy_above_hull_meV_per_atom": 53, "cohesive_energy_eV_per_atom": 4.2, "band_gap_eV": 1.07, "gap_is_direct": false, "least_direct_gap_eV": 1.46, "density_g_per_cm3": 4.44, "volume_Å3_per_atom": 13.94, "magnetic_order": "none", "dimensions_of_bonding": 2, "is_polar": false, "nearest_neighbours_Å": {"S–O": 1.48, "Pd–O": 2.03}, "neighbours": {"Pd": "3 O (2 at 2.03 and 1 at 2.14 Å) and 1 S at 2.16 Å [PdO₃S square, uneven bonds, angles 86 to 94°]", "S": "3 O (1 at 1.48 and 2 at 1.50 Å) and 1 Pd at 2.16 Å", "O1": "1 S at 1.48 Å and 1 Pd at 2.14 Å (S–O–Pd 113°)", "O2": "1 S at 1.50 Å and 1 Pd at 2.03 Å (S–O–Pd 135°)"}, "lowest_mixture_of_other_formulas": [{"formula": "PdSO4", "space_group": "P4_2/m", "share_of_atoms": 0.9, "formation_energy_eV_per_atom": -1.098, "structure_is_from": "OQMD"}, {"formula": "PdS", "space_group": "P4_2/m", "share_of_atoms": 0.1, "formation_energy_eV_per_atom": -0.469, "structure_is_from": "the Materials Project"}], "energy_above_that_mixture_meV_per_atom": 53}, "structure": {"cell": {"a": 5, "b": 6.343, "c": 5.042, "beta": 119.34}, "sites": [["Pd", "2e", 0.157, 0.25, 0.3517], ["S", "2e", 1.0114, 0.25, 0.6906], ["O", "2e", 0.2816, 0.25, 1.001], ["O", "4f", 0.1983, 0.5679, 0.3555]], "relaxed_in": "r²SCAN+rVV10", "before_relaxation": {"source": "a calculated one from the Alexandria database", "space_group": "P2_1/m", "cell": {"a": 5.099, "b": 6.404, "c": 5.16, "beta": 106.07}, "sites": [["Pd", "2e", 0.1392, 0.25, 0.3197], ["S", "2e", 0.9972, 0.25, 0.6854], ["O", "2e", 0.2323, 0.25, 0.9334], ["O", "4f", 0.1939, 0.5679, 0.3239]]}}, "notes_on_the_results": {"notes": ["DFT reaches this structure both by itself and after a learned potential has taken the relaxation's first steps. No distortion of lower symmetry was looked for, except any that an order of spins or orbitals brings, so the crystal may be unstable against one.", "Through its 3 O, Pd shares corners with 3 S. Through its 3 O, S shares corners with 3 Pd.", "The strongest bonds, judged by their lengths, form layers, and the shortest contact between those is O–O at 2.77 Å.", "The formation energy is relative to fcc Pd (ferromagnetic in r²SCAN+rVV10, unlike the real metal; the moments lower that metal by about 10 meV per Pd atom), orthorhombic S₈ and O₂ molecules.", "Learned potentials relaxed some other structures of this formula and put them higher, and DFT didn't calculate them, so one may still be lower.", "No moments survive from a start with parallel spins.", "The band gap is indirect, from a point near k = (0.5, 0.44, −0.5) to the zone-boundary point k = (0, 0, 0.5). The least direct gap lies at a point near k = (0.37, 0, −0.5). Here k is in the reciprocal axes of the conventional cell.", "In our tests on compounds of Rh, Ir, Pd, Pt or Au with oxygen or a halogen, so narrow a gap in r²SCAN+rVV10 was typically 45 to 65% narrower than HSE06's, which may itself be too wide."]}, "run_times": {"relaxation_and_ground_state": ["The learned potential PET-MAD, first guess at the structure, which DFT may not use (10 atoms): 10 s on 4 vCPUs (AMD EPYC).", "r²SCAN+rVV10 single point, 2 runs (10 atoms, 60 k-points, spin-polarised): 12 to 13 s each on 4 vCPUs (AMD EPYC).", "r²SCAN+rVV10 relaxation, 3 runs (10 atoms): from 15 s (45 k-points, 11 steps) to 18 s (60 k-points, 11 steps) on 4 vCPUs (AMD EPYC), summing to 48 s.", "r²SCAN+rVV10 relaxation (10 atoms, 288 k-points, 2 steps): 9 s on 16 vCPUs (AMD EPYC).", "r²SCAN+rVV10 single point with band energies (10 atoms, 60 k-points, bands at 121 k-points): 6 s on 16 vCPUs (AMD EPYC).", "r²SCAN+rVV10 single point with band energies, 2 runs (10 atoms, 60 k-points): 7 s (bands at 10 k-points) and 9 s (bands at 20 k-points) on 4 vCPUs (AMD EPYC).", "Together these used 11 vCPU-minutes."]}}